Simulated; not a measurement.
{"formula": "SrCuF5", "space_group": "C2/c", "property": "band gap", "method": {"name": "HSE06, without phonons or spin–orbit coupling", "program": "dft", "known_error": "In our tests on 44 magnetic insulators of 3d metals, HSE06 missed the measured gap, mostly an edge of absorption, by 0.7 eV on average, and was usually too wide."}, "notes": ["Whether the gap is direct is judged in the zone of the magnetic cell, which is twice as large as the crystal's primitive cell and folds its bands.", "Excitations within a partly filled d shell can absorb light far below this gap.", "The remaining notes are on the crystal's structure and ground state.", "r²SCAN can choose the wrong magnetic order, or give one to a crystal that really has none."], "caution": "The crystal's structure or ground state is in some doubt; see the notes after the results.", "structure": {"cell": {"a": 9.237, "b": 6.624, "c": 7.688, "beta": 114.76}, "sites": [["Sr", "4e", 0, 0.4523, 0.25], ["Cu", "4a", 0, 0, 0], ["F", "4e", 0, 0.0559, 0.25], ["F", "8f", 0.0195, 0.2809, -0.0226], ["F", "8f", 0.2183, 0.0291, 0.6127]], "relaxed_in": "r²SCAN", "starting_structure": "a calculated one from the Alexandria database"}, "values": {"band_gap_eV": 3.48, "gap_type": "indirect", "least_direct_gap_eV": 3.54}, "ground_state": {"method": "r²SCAN", "program": "dft", "energy_above_hull_meV_per_atom": 12, "band_gap_eV": 1.31, "magnetic_order": "antiferromagnetic"}, "notes_on_the_results": {"notes": ["The remaining notes are on the crystal's structure and ground state.", "The crystal's relaxation moved far from the starting structure.", "Against the structure on which the magnetic orders were first compared, the lowest one's relaxation strains the crystal by up to 19.6% and shifts atoms by up to 0.75 Å."]}, "run_times": {"this_property": ["HSE06 single point with band energies (28 atoms, 24 k-points, bands at 4 k-points, spin-polarised): 85 s on 16 vCPUs (AMD EPYC)."]}}